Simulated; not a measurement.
{"formula": "MgCuAu2", "space_group": "P4/mmm", "property": "Mössbauer parameters", "of": {"nucleus": "197Au"}, "method": {"name": "r²SCAN", "program": "dft", "known_error": "Those of linear gold(I) were 11 to 38% too small, and those of square-planar gold(III) up to 1.9 mm/s off, most of all where the measured one is near zero."}, "notes": ["Spin–orbit coupling is left out, which can move the gradients at and beside Au. In our tests it moved some heavy elements' by next to nothing, and Bi's in Bi₂Se₃ by over half.", "The line was fitted to shifts from −1.47 to +2.45 mm/s, so one outside that range may be further off."], "values": {"sites": {"Au": {"isomer_shift_mm_per_s": null, "quadrupole_splitting_mm_per_s": -0.6, "Vzz_1e21_V_per_m2": -5.68, "asymmetry": 0, "Vzz_axis": "along c (towards a neighbouring Au)"}}}, "structure": {"cell": {"a": 3.253, "c": 6.009}, "sites": [["Mg", "1a", 0, 0, 0], ["Cu", "1b", 0, 0, 0.5], ["Au", "2h", 0.5, 0.5, 0.2622]], "relaxed_in": "r²SCAN", "starting_structure": "a calculated one from the Alexandria database"}, "ground_state": {"method": "r²SCAN", "program": "dft", "energy_above_hull_meV_per_atom": 25, "magnetic_order": "none"}, "notes_on_the_results": {"notes": ["The parameters are for atoms at rest. Velocities are for the γ ray of 77.3 keV. The splitting has the sign of eQVzz, for the ground level's tabulated quadrupole moment Q of +547 mb (Stone, IAEA, INDC(NDS)-0833, 2021).", "At Au the isomer shift comes out as +3.03 mm/s.", "By Löwdin's projections in the DFT code, Au's d orbitals hold 9.80 electrons, and dxy + dx²−y² − (dxz + dyz)/2 − dz² is +0.01, with z along the axis of Vzz. These counts move charge from anions to cations, so they compare only between sites with like neighbours, and to about 0.03 electron. A positive imbalance makes Vzz more positive, but uneven p orbitals, which aren't counted, often outweigh it.", "The isomer shift is against a source in Pt, from the density at the nucleus by a straight line that is fitted to the measured shifts of 12 sites. It misses those by nearly a fifth of their range, so the shift isn't given as a value."]}, "run_times": {"this_property": ["r²SCAN single point with electric field gradients (4 atoms, 14,976 k-points): 2.0 min on 4 vCPUs (Intel Xeon).", "r²SCAN single point with electric field gradients on a coarser k-mesh as a check (4 atoms, 6,084 k-points): 30 s on 4 vCPUs (Intel Xeon).", "r²SCAN single point (4 atoms, 3,200 k-points): 25 s on 4 vCPUs (Intel Xeon).", "Together these used 12 vCPU-minutes."]}}